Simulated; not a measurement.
{"property": "core-level binding energies and their shifts (XPS)", "surface": "α-cristobalite SiO₂(101) with 4.9 single silanols per nm²", "species": "What this step leaves on the surface.", "step": "Oxidant's insertion, on α-cristobalite SiO₂(101) with 4.9 single silanols per nm²: first W(NtBu)₂(NMe₂)₂ binds at O–H and loses NMe₂ as HNMe₂; and in this step O₃ enters a C–H bond of the grafted group's NMe₂", "equation": "O–W(NtBu)₂(NMe₂)* + O₃ → O–W(NtBu)₂(NMeCH₂–OOOH)*", "notation": "A star marks what is bound to the surface. The atoms before a grafted atom count the surface's hydrogens that its ligands have taken, and it may be bonded to more. NtBu is tert-butylimido and NMe₂ is dimethylamido.", "molecules": ["W(NtBu)₂(NMe₂)₂, bis(tert-butylimido)bis(dimethylamido)tungsten (BTBMW)", "O₃, ozone"], "structure_from": "r²SCAN+rVV10 in our DFT code relaxed it, after a search with a learned potential. In that functional the step's energy is -2.57 eV, where a negative one is downhill. That doesn't show that the step occurs, and the product may have lower forms.", "slab": "The slab was cut from the bulk crystal, with two sheets of tetrahedra. Its lowest layers are held at the bulk's places, and their cut bonds are capped with H. Its top was annealed with the learned potential PET-MAD-S 1.6, and r²SCAN+rVV10 then chose among several forms. Here its cell has 67 O, 32 Si, 39 H, W, 10 C and 3 N in all, on 1.63 nm², which makes 0.61 of the added species per nm².", "definition": "A binding energy is the energy that takes one electron out of that atom's core shell, with the other electrons relaxed and the nuclei held, as in the main line of an X-ray photoelectron spectrum (XPS). It counts from the clean face's vacuum level, with the substrate's own lines held where they are on the clean face, as spectra are aligned in practice. A measured spectrum counts from the sample's Fermi level, and so lies several eV lower, so it's the distances between the lines here, the substrate's included, that compare with one. A shift is this line less the other, so that a positive one is a higher binding energy. Its initial-state part is the change in the depth of the shell's Kohn–Sham level without a hole, and its final-state part is the rest, which is negative where the hole is better screened. Satellites, multiplets and vibrations are left out.", "method": "Plane-wave PAW DFT in VASP 6.6.1, in r²SCAN, HSE06 and PBEsol, all on that one structure, with a cutoff of 450 eV, real-space projectors, Gaussian smearing of 0.05 eV, the Γ point, and the Coulomb kernel cut off across the vacuum. The PAW files are O, Si_GW, H, W_sv_GW, C and N_GW. Each energy is the difference of two self-consistent total energies, with and without the hole (ΔSCF). The hole is spherical and has no spin, and the rest of the core is frozen. The runs have no spin. The electron leaves the slab. Our own classical correction turns the thin slab, with a hole in every cell, into a thick solid with one hole. It treats the hole as a charge in a layered dielectric (after Komsa and Pasquarello, Phys. Rev. Lett. 110, 095505, 2013), whose permittivity is the slab's own answer to a field in r²SCAN. With a hole the bands' fillings are held, with few or no empty bands, so VASP's warnings of too few bands and of their order are expected. The energy is minimised until a step gains under 3 meV, or for at most 16 steps (twice, if those still gain over 30), in PBEsol from the ground state's orbitals, and then in each other functional from the last one's. That aims at the state which grows out of the ground state, though where the hole pulls an empty level down, electrons can drift into it. Charges are Bader's, from critic2, and count the hole's own. They're only a rough guide to a shift, since a hole makes its atom's basin swell, and the border between two atoms of one element moves easily. So a species' gain of Bader electrons overstates what the hole draws from the slab, most of all where its atom is bonded to the surface. A bond here is a distance within about 0.4 Å of the sum of two covalent radii.", "scale": "The calculation gives only differences, so each functional is made to match one measured line of each element, which no shift depends on: W 4f7/2 at 31.4 eV from the Fermi level in tungsten (as given by the X-Ray Data Booklet), with HSE06 made to match r²SCAN on a smaller cell of it; O 1s at 539.9 eV in H2O gas (as given by Ozaki et al., 2016); N 1s at 405.52 eV in NH3 gas (as given by Jana and Herbert, 2023); C 1s at 290.84 eV in CH4 gas (as given by Wang and Chong, 2025); Si 2p3/2 at 107.1 eV in SiH4 gas (our estimate from the 107.3 eV that Ozaki et al., 2016 give for Si 2p, which we take for the doublet's centre).", "known_errors": "Our lab check was on OH, water and small molecules on oxides, half of them on TiO₂. r²SCAN missed 14 measured shifts between two lines of one element in one sample by 0.30 eV on average, or 11% of their mean size (HSE06 by 0.31 eV and PBEsol by 0.29 eV), and by 1.1 at most, and had the right sign in 14 of the 14 of 0.2 eV or more. It missed 4 distances between lines of unlike elements by 0.34 eV on average, or 0.16% (HSE06 by 0.26 eV and PBEsol by 0.53 eV), and by 0.5 at most. That met our own marks. It had no case like this one, with such a species on this sort of substrate, so these values' errors may be larger. A transition metal's own line in a compound is less sure: r²SCAN missed 6 measured shifts of Ti, Cr, Fe and Co between gases by 0.45 eV on average, or 18% (HSE06 by 0.30 eV). The scale of W is set in a metallic crystal, and carries over to other materials less well. On such scales r²SCAN's binding energies of gases were off from measurements by -0.1 to +0.1 eV for Sn, -1.2 to -0.3 eV for Ti, -1.1 to -0.3 eV for Cr, +0.3 to +0.4 eV for Fe and +0.2 to +0.9 eV for Co (at most 0.3%), and no other element was tested. A distance between such a line and another element's has that error too, and shifts between like compounds should be surer. On the molecules by which we chose the PAW files, r²SCAN's shifts differed on average from those of all-electron PySCF, whose whole core relaxes, by 0.07 eV for W (1%; 4 molecules; 0.03 eV in the final-state part alone), 0.03 eV for O (2%; 8 molecules; 0.05 eV in the final-state part alone), 0.04 eV for N (1%; 8 molecules; 0.02 eV in the final-state part alone), 0.05 eV for C (1%; 10 molecules; 0.03 eV in the final-state part alone) and 0.18 eV for Si (7%; 6 molecules; 0.11 eV in the final-state part alone). In tests on a few insulators and semiconductors, a line moved by 0.03 eV on average and 0.16 at most with the holes twice as far apart, at the same coverage (21 holes, in PBEsol); by 0.03 eV on average and 0.10 at most with a thicker slab (9 holes, in PBEsol); by 0.01 eV on average and 0.08 at most with a finer k-mesh (15 holes, in PBEsol); by 0.03 eV on average and 0.13 at most with a cutoff of 600 eV and exact projectors (9 holes, in r²SCAN). Between our thin slabs of one compound, the distance of the substrate's own lines from each other varies by up to about 0.4 eV (0.7 in SrTiO₃). No shift of a surface species from a free molecule was checked against measurements, and such a one also has the error of the face's vacuum level. The lines are for this coverage, and include the field of the species in the other cells. In three PBEsol tests outside metals, a quarter of the coverage moved a line by 0.14 to 0.37 eV, or 14 to 27% of the species' change to the vacuum level. A line also depends on its structure: bonds 0.02 Å shorter moved one molecule's Hf 4f by 0.22 eV.", "not_calculated": "The lines of 2 further sorts of atom in or beside the species.", "substrate": {"about": "Its own lines are of a hole on one atom near the clean slab's middle, which is only 4 Å under its outermost atoms, moved by their initial-state shifts to the mean of that element's atoms there.", "binding_energy_eV": {"Si 2p3/2": {"r²SCAN": 108.64, "HSE06": 108.69, "PBEsol": 108.4}, "O 1s": {"r²SCAN": 537.97, "HSE06": 537.95, "PBEsol": 537.94}}, "electronic_permittivity_in_the_slab's_middle_in_r²SCAN": 2.2, "change_of_the_vacuum_level_from_the_clean_face's_in_r²SCAN_eV": -0.64}, "lines": [{"line": "W 4f7/2", "atom": "W1", "which_is": "W in C10H24N3O3W, bonded to 3 N, and to O of the surface", "atoms_like_it_with_itself": 1, "bond_lengths_ang": {"N": [1.74, 1.78, 1.96], "surface O": [1.9]}, "height_over_the_clean_face's_outermost_heavy_atom_ang": 1.4, "binding_energy_eV": {"r²SCAN": 39.32, "HSE06": 39.51, "PBEsol": 38.98}, "shifts": [{"from": "free W(NtBu)2(NMe2)2's W bonded to 4 N", "eV": {"r²SCAN": 1.17, "HSE06": 1.2, "PBEsol": 1.11}, "initial-state_part_in_r²SCAN_eV": 1.65, "final-state_part_in_r²SCAN_eV": -0.48}], "in_r²SCAN": {"bader_charge_without_and_with_the_hole_e": [2.5, 2.26], "species'_gain_of_bader_electrons_with_the_hole": 0.22, "correction_for_the_hole's_images_already_included_eV": 2.25}}, {"line": "O 1s", "atom": "O2", "which_is": "O in C10H24N3O3W, bonded to H and O", "atoms_like_it_with_itself": 1, "bond_lengths_ang": {"H": [1.0], "O": [1.44]}, "hydrogen_bonds": ["accepted from O, 1.77 Å from the H", "accepted from O, 1.90 Å from the H", "donated to O, 1.60 Å from the H"], "height_over_the_clean_face's_outermost_heavy_atom_ang": 1.1, "doubt": "Its energy was slow to settle, probably as electrons drifted into a level that the hole pulls down. So every functional's value may include some or all of that transfer, and a measured line may be split, or lie higher. ", "binding_energy_eV": {"r²SCAN": 539.26, "HSE06": 539.41, "PBEsol": 539.23}, "shifts": [{"from": "the substrate's own line", "eV": {"r²SCAN": 1.29, "HSE06": 1.46, "PBEsol": 1.29}, "initial-state_part_in_r²SCAN_eV": 1.87, "final-state_part_in_r²SCAN_eV": -0.58}, {"from": "free O3's O bonded to O", "eV": {"r²SCAN": -2.49, "HSE06": -2.34, "PBEsol": -2.54}, "initial-state_part_in_r²SCAN_eV": -0.71, "final-state_part_in_r²SCAN_eV": -1.78}], "in_r²SCAN": {"bader_charge_without_and_with_the_hole_e": [-0.7, -0.45], "species'_gain_of_bader_electrons_with_the_hole": 0.14, "correction_for_the_hole's_images_already_included_eV": 2.22}}, {"line": "N 1s", "atom": "N3", "which_is": "N in C10H24N3O3W, bonded to C and W", "atoms_like_it_with_itself": 2, "bond_lengths_ang": {"C": [1.44], "W": [1.74]}, "height_over_the_clean_face's_outermost_heavy_atom_ang": 2.3, "binding_energy_eV": {"r²SCAN": 402.87, "HSE06": 402.98, "PBEsol": 403.01}, "shifts": [{"from": "free W(NtBu)2(NMe2)2's N bonded to C and W", "eV": {"r²SCAN": 0.81, "HSE06": 0.85, "PBEsol": 0.74}, "initial-state_part_in_r²SCAN_eV": 1.3, "final-state_part_in_r²SCAN_eV": -0.49}], "in_r²SCAN": {"bader_charge_without_and_with_the_hole_e": [-1.21, -1.1], "species'_gain_of_bader_electrons_with_the_hole": 0.16, "range_of_the_like_atoms'_initial-state_shifts_from_this_one_eV": [0.0, 0.09], "correction_for_the_hole's_images_already_included_eV": 2.25}}, {"line": "C 1s", "atom": "C4", "which_is": "C in C10H24N3O3W, bonded to 3 H and N", "atoms_like_it_with_itself": 1, "bond_lengths_ang": {"H": [1.09, 1.09, 1.1], "N": [1.47]}, "height_over_the_clean_face's_outermost_heavy_atom_ang": 1.8, "binding_energy_eV": {"r²SCAN": 291.25, "HSE06": 291.27, "PBEsol": 291.17}, "shifts": [{"from": "free W(NtBu)2(NMe2)2's C bonded to 3 H and N", "eV": {"r²SCAN": 0.38, "HSE06": 0.38, "PBEsol": 0.34}, "initial-state_part_in_r²SCAN_eV": 1.01, "final-state_part_in_r²SCAN_eV": -0.63}], "in_r²SCAN": {"bader_charge_without_and_with_the_hole_e": [0.38, -0.75], "species'_gain_of_bader_electrons_with_the_hole": 0.09, "correction_for_the_hole's_images_already_included_eV": 2.24}}, {"line": "O 1s", "atom": "O5", "which_is": "O in C10H24N3O3W, bonded to 2 O", "atoms_like_it_with_itself": 1, "bond_lengths_ang": {"O": [1.43, 1.44]}, "height_over_the_clean_face's_outermost_heavy_atom_ang": 2.5, "doubt": "Its energy was slow to settle, probably as electrons drifted into a level that the hole pulls down. So every functional's value may include some or all of that transfer, and a measured line may be split, or lie higher. ", "binding_energy_eV": {"r²SCAN": 540.8, "HSE06": 541.03, "PBEsol": 540.86}, "shifts": [{"from": "the substrate's own line", "eV": {"r²SCAN": 2.82, "HSE06": 3.08, "PBEsol": 2.92}, "initial-state_part_in_r²SCAN_eV": 3.38, "final-state_part_in_r²SCAN_eV": -0.56}, {"from": "free O3's O bonded to 2 O", "eV": {"r²SCAN": -6.5, "HSE06": -6.49, "PBEsol": -6.39}, "initial-state_part_in_r²SCAN_eV": -4.21, "final-state_part_in_r²SCAN_eV": -2.29}], "in_r²SCAN": {"bader_charge_without_and_with_the_hole_e": [-0.05, 0.03], "species'_gain_of_bader_electrons_with_the_hole": 0.15, "correction_for_the_hole's_images_already_included_eV": 2.24}}, {"line": "O 1s", "atom": "O6", "which_is": "O in C10H24N3O3W, bonded to O and C", "atoms_like_it_with_itself": 1, "bond_lengths_ang": {"O": [1.43], "C": [1.44]}, "height_over_the_clean_face's_outermost_heavy_atom_ang": 2.8, "doubt": "Its energy was slow to settle, probably as electrons drifted into a level that the hole pulls down. So every functional's value may include some or all of that transfer, and a measured line may be split, or lie higher. ", "binding_energy_eV": {"r²SCAN": 539.35, "HSE06": 539.49, "PBEsol": 539.39}, "shifts": [{"from": "the substrate's own line", "eV": {"r²SCAN": 1.38, "HSE06": 1.54, "PBEsol": 1.45}, "initial-state_part_in_r²SCAN_eV": 2.02, "final-state_part_in_r²SCAN_eV": -0.64}, {"from": "free O3's O bonded to O", "eV": {"r²SCAN": -2.39, "HSE06": -2.26, "PBEsol": -2.38}, "initial-state_part_in_r²SCAN_eV": -0.57, "final-state_part_in_r²SCAN_eV": -1.82}], "in_r²SCAN": {"bader_charge_without_and_with_the_hole_e": [-0.54, -0.29], "species'_gain_of_bader_electrons_with_the_hole": 0.12, "correction_for_the_hole's_images_already_included_eV": 2.26}}, {"line": "N 1s", "atom": "N7", "which_is": "N in C10H24N3O3W, bonded to 2 C and W", "atoms_like_it_with_itself": 1, "bond_lengths_ang": {"C": [1.43, 1.47], "W": [1.96]}, "height_over_the_clean_face's_outermost_heavy_atom_ang": 2.0, "binding_energy_eV": {"r²SCAN": 404.2, "HSE06": 404.27, "PBEsol": 404.32}, "shifts": [{"from": "free W(NtBu)2(NMe2)2's N bonded to 2 C and W", "eV": {"r²SCAN": 0.88, "HSE06": 0.89, "PBEsol": 0.83}, "initial-state_part_in_r²SCAN_eV": 1.37, "final-state_part_in_r²SCAN_eV": -0.49}], "in_r²SCAN": {"bader_charge_without_and_with_the_hole_e": [-1.25, -1.18], "species'_gain_of_bader_electrons_with_the_hole": 0.13, "correction_for_the_hole's_images_already_included_eV": 2.25}}, {"line": "C 1s", "atom": "C8", "which_is": "C in C10H24N3O3W, bonded to N and 3 C", "atoms_like_it_with_itself": 2, "bond_lengths_ang": {"N": [1.46], "C": [1.53, 1.53, 1.53]}, "height_over_the_clean_face's_outermost_heavy_atom_ang": 2.6, "binding_energy_eV": {"r²SCAN": 291.35, "HSE06": 291.44, "PBEsol": 291.43}, "shifts": [{"from": "free W(NtBu)2(NMe2)2's C bonded to N and 3 C", "eV": {"r²SCAN": 0.36, "HSE06": 0.36, "PBEsol": 0.32}, "initial-state_part_in_r²SCAN_eV": 0.86, "final-state_part_in_r²SCAN_eV": -0.5}], "in_r²SCAN": {"bader_charge_without_and_with_the_hole_e": [0.42, -0.7], "species'_gain_of_bader_electrons_with_the_hole": 0.1, "range_of_the_like_atoms'_initial-state_shifts_from_this_one_eV": [0.0, 0.06], "correction_for_the_hole's_images_already_included_eV": 2.29}}, {"line": "O 1s", "atom": "O9", "which_is": "surface O bonded to Si, and to W of the species", "atoms_like_it_with_itself": 1, "bond_lengths_ang": {"Si": [1.61], "species W": [1.9]}, "height_over_the_clean_face's_outermost_heavy_atom_ang": -0.4, "binding_energy_eV": {"r²SCAN": 537.12, "HSE06": 537.12, "PBEsol": 537.14}, "shifts": [{"from": "the substrate's own line", "eV": {"r²SCAN": -0.85, "HSE06": -0.83, "PBEsol": -0.8}, "initial-state_part_in_r²SCAN_eV": 0.07, "final-state_part_in_r²SCAN_eV": -0.92}], "in_r²SCAN": {"bader_charge_without_and_with_the_hole_e": [-1.43, -0.83], "correction_for_the_hole's_images_already_included_eV": 2.14}}], "agreement_of_the_functionals": {"shifts_whose_sign_they_agree_on": 12, "shifts_whose_sign_they_disagree_on": 0, "their_mean_span": "0.12 eV, or 7% of the shifts' mean size"}, "clean_face's_top_atoms'_binding_energies_in_r²SCAN_eV": ["O bonded to H and Si, 0.3 Å deep: 538.52", "O bonded to 2 Si, 1.3 Å deep: 538.13", "O bonded to 2 Si, 1.9 Å deep: 538.04", "O bonded to 2 Si, 2.9 Å deep: 537.98"], "structure": {"about": "In Å, with z along the outward normal. The atoms with lines are numbered, and the rest of the species and the slab's nearest atoms follow.", "cell_ang": [[12.857, 0.0, 0.0], [-2.052, 12.692, 0.0], [0.0, 0.0, 24.0]], "atoms": ["W1 0.00 0.00 0.00", "O2 -2.35 4.02 -0.33", "N3 0.36 -1.47 0.86", "C4 -2.85 -0.23 0.36", "O5 -2.36 3.84 1.10", "O6 -2.99 2.60 1.41", "N7 -1.74 0.69 0.60", "C8 2.23 1.88 1.18", "O9 -0.01 -0.38 -1.86", "C 3.12 2.70 0.24", "C 1.64 2.79 2.26", "C 3.03 0.75 1.83", "N 1.11 1.33 0.42", "H 2.56 3.50 -0.24", "H 3.55 2.06 -0.53", "H 3.94 3.14 0.80", "H 1.05 2.22 2.97", "H 2.45 3.29 2.80", "H 1.01 3.56 1.81", "H 3.46 0.10 1.06", "H 2.39 0.15 2.48", "H 3.85 1.17 2.42", "C 0.39 -2.50 3.05", "C 0.66 -2.70 1.55", "C 2.12 -3.06 1.31", "C -0.25 -3.79 0.99", "H 1.03 -1.71 3.45", "H -0.65 -2.22 3.21", "H 0.59 -3.42 3.59", "H 2.31 -3.19 0.24", "H 2.78 -2.27 1.69", "H 2.37 -3.99 1.82", "H -1.30 -3.54 1.15", "H -0.05 -4.75 1.48", "H -0.09 -3.91 -0.08", "C -1.98 1.60 1.68", "H -3.71 0.32 -0.04", "H -2.58 -0.98 -0.39", "H -3.14 -0.75 1.28", "H -2.40 1.07 2.54", "H -1.45 3.68 -0.60", "H -1.06 2.11 1.96", "O -0.10 3.12 -1.25", "Si -0.05 -1.17 -3.27", "H 0.47 2.50 -0.71", "H -3.43 2.88 -1.13", "H -3.35 5.54 -0.89", "O 3.69 -0.38 -1.37", "O 0.56 -0.16 -4.37", "O -4.05 2.35 -1.66", "O 3.97 -3.61 -1.79", "O -1.55 -1.64 -3.63", "O 0.83 -2.53 -3.23", "O -1.13 4.48 -3.16", "Si 0.19 3.64 -2.76", "H 3.61 -1.34 -1.38", "O -0.27 -4.90 -2.71", "O 5.13 1.35 -2.75", "Si 3.86 0.35 -2.80", "O -3.95 6.19 -1.29", "O -4.01 -1.86 -2.75", "O 1.49 4.60 -2.73", "O 2.54 1.21 -3.17", "H 4.87 -3.61 -1.43", "Si 1.36 1.25 -4.27", "O -2.92 0.52 -3.25"]}, "run_times": ["the ground state of a slab in VASP, in PBEsol and then r²SCAN and then HSE06, with its answer to a field (152 atoms): 2,177 s on 16 vCPUs (AMD EPYC).", "a core hole of a slab in VASP, in PBEsol and then r²SCAN and then HSE06, 9 runs (152 atoms): 1,135 to 2,416 s each on 16 vCPUs (AMD EPYC, Intel Xeon)."]}